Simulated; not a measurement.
{"formula": "SrZrSe3", "space_group": "Pnma", "property": "phonon spectrum", "method": {"name": "harmonic phonons by finite displacements in r²SCAN+rVV10", "program": "The DFT code for the forces and phonopy 4.13 for the interpolation, with our own scripts for the force constants and sums", "known_error": "In our tests of r²SCAN on insulators without moments, the highest optical frequency at Γ, without any longitudinal shift, was typically 1.3% from the measured one (91 crystals) and the entropy at 298 K 1.2% (62), with nine in ten within about 6 and 4%, but one soft polar mode was 30% too low."}, "notes": ["The force constants are from frozen waves at 8 distinct wavevectors, on a superlattice that is at least 7 Å across.", "The LO–TO splitting is from Born charges and ε∞ found by perturbation theory with r²SCAN.", "The optical frequencies at Γ are without the shift of the longitudinal modes.", "On a superlattice under 10 Å across the displacements may be off by 5% or more, since it has few of the long waves on which they rest.", "The sums over the modes are given whether or not the crystal survives to each temperature, and leave out anharmonicity and thermal expansion.", "An instability between the calculated wavevectors could be missed, as could a weak one to a uniform strain.", "The Debye temperature is that of a Debye spectrum with the same mean frequency, and can lie far from the usual one, which rests on the sound waves.", "The dispersion's lines are in the reciprocal axes of the conventional cell, and run from Γ up to the wave that doubles the primitive cell. A point with * is interpolated, which is least sure for the lowest branches, and can make a real mode imaginary. At ζ = 0 the longitudinal modes have their shift for that direction. On a superlattice under 10 Å across, a low mode with * can be off by half or more, as one was in our test of HfVGe.", "Wavevectors q are in the reciprocal axes of the conventional cell."], "caution": "The crystal's structure or ground state is in some doubt; see the notes after the results.", "structure": {"cell": {"a": 8.955, "b": 3.968, "c": 14.495}, "sites": [["Sr", "4c", 0.0619, 0.25, 0.1782], ["Zr", "4c", 0.3293, 0.25, 0.9429], ["Se", "4c", 0.2082, 0.25, 0.7813], ["Se", "4c", 0.3398, 0.25, 0.5139], ["Se", "4c", 0.4815, 0.25, 0.108]], "relaxed_in": "r²SCAN+rVV10", "starting_structure": "a calculated one from the Materials Project"}, "values": {"has_imaginary_modes": false, "highest_frequency_cm-1": 276, "optical_frequencies_at_gamma_cm-1": [41, 41, 43, 54, 58, 60, 61, 63, 65, 70, 79, 85, 86, 87, 87, 91, 95, 100, 102, 103, 104, 106, 115, 115, 120, 122, 122, 122, 123, 123, 123, 125, 131, 131, 132, 140, 142, 149, 149, 153, 153, 163, 174, 175, 175, 195, 196, 199, 199, 201, 216, 219, 221, 233, 235, 255, 271], "highest_longitudinal_frequency_at_gamma_cm-1": 276, "frequencies_at_zone_boundary_cm-1": {"q = (0, 0, 1/2)": [24, 24, 27, 27, 45, 45, 56, 56, 61, 61, 63, 63, 67, 67, 80, 80, 89, 89, 94, 94, 104, 104, 105, 105, 115, 115, 119, 119, 121, 121, 122, 122, 124, 124, 128, 128, 135, 135, 141, 141, 149, 149, 153, 153, 169, 169, 175, 175, 193, 193, 202, 202, 206, 206, 220, 220, 246, 246, 274, 274], "q = (1/2, 0, 0)": [33, 33, 45, 45, 46, 46, 56, 56, 62, 62, 69, 69, 73, 73, 77, 77, 87, 87, 93, 93, 102, 102, 106, 106, 109, 109, 112, 112, 118, 118, 126, 126, 128, 128, 132, 132, 136, 136, 137, 137, 149, 149, 155, 155, 174, 174, 175, 175, 193, 193, 201, 201, 210, 210, 230, 230, 239, 239, 261, 261], "q = (1/2, 0, 1/2)": [36, 36, 40, 40, 46, 46, 54, 54, 62, 62, 74, 74, 76, 76, 78, 78, 81, 81, 94, 94, 104, 104, 105, 105, 112, 112, 113, 113, 117, 117, 117, 117, 128, 128, 135, 135, 136, 136, 136, 136, 149, 149, 155, 155, 174, 174, 175, 175, 193, 193, 202, 202, 210, 210, 224, 224, 249, 249, 257, 257], "q = (0, 1/2, 0)": [57, 57, 73, 73, 74, 74, 76, 76, 82, 82, 85, 85, 94, 94, 95, 95, 98, 98, 99, 99, 100, 100, 106, 106, 124, 124, 125, 125, 129, 129, 137, 137, 145, 145, 146, 146, 155, 155, 155, 155, 158, 158, 161, 161, 163, 163, 163, 163, 195, 195, 196, 196, 207, 207, 214, 214, 236, 236, 238, 238], "q = (0, 1/2, 1/2)": [57, 57, 72, 72, 74, 74, 76, 76, 83, 83, 84, 84, 94, 94, 96, 96, 97, 97, 98, 98, 102, 102, 106, 106, 124, 124, 126, 126, 131, 131, 136, 136, 142, 142, 149, 149, 154, 154, 156, 156, 159, 159, 161, 161, 161, 161, 164, 164, 194, 194, 196, 196, 207, 207, 214, 214, 237, 237, 238, 238], "q = (1/2, 1/2, 0)": [66, 66, 66, 66, 74, 74, 74, 74, 83, 83, 83, 83, 95, 95, 95, 95, 98, 98, 98, 98, 106, 106, 106, 106, 124, 124, 124, 124, 133, 133, 133, 133, 144, 144, 144, 144, 151, 151, 151, 151, 158, 158, 158, 158, 172, 172, 172, 172, 195, 195, 195, 195, 208, 208, 208, 208, 239, 239, 239, 239], "q = (1/2, 1/2, 1/2)": [66, 66, 66, 66, 74, 74, 74, 74, 83, 83, 83, 83, 94, 94, 94, 94, 100, 100, 100, 100, 106, 106, 106, 106, 124, 124, 124, 124, 133, 133, 133, 133, 144, 144, 144, 144, 150, 150, 150, 150, 158, 158, 158, 158, 171, 171, 171, 171, 195, 195, 195, 195, 208, 208, 208, 208, 239, 239, 239, 239]}, "dispersion_cm-1": {"(ζ, 0, 0)": {"ζ = 0": [0, 0, 0, 41, 42, 43, 54, 58, 60, 63, 64, 65, 70, 82, 86, 86, 87, 87, 91, 95, 100, 102, 103, 104, 106, 115, 115, 120, 122, 122, 122, 123, 123, 123, 131, 131, 132, 140, 142, 142, 149, 149, 153, 153, 165, 173, 175, 175, 195, 196, 199, 201, 216, 219, 221, 233, 235, 241, 255, 272], "ζ = 1/4*": [20, 26, 33, 38, 43, 45, 58, 59, 60, 60, 66, 67, 72, 78, 83, 83, 84, 86, 87, 98, 100, 101, 106, 107, 110, 111, 114, 114, 117, 122, 125, 125, 125, 126, 127, 131, 136, 138, 139, 140, 149, 149, 154, 154, 168, 173, 175, 177, 194, 194, 200, 201, 208, 217, 227, 232, 237, 241, 257, 268], "ζ = 1/2": [33, 33, 45, 45, 46, 46, 56, 56, 62, 62, 69, 69, 73, 73, 77, 77, 87, 87, 93, 93, 102, 102, 106, 106, 109, 109, 112, 112, 118, 118, 126, 126, 128, 128, 132, 132, 136, 136, 137, 137, 149, 149, 155, 155, 174, 174, 175, 175, 193, 193, 201, 201, 210, 210, 230, 230, 239, 239, 261, 261]}, "(0, ζ, 0)": {"ζ = 0": [0, 0, 0, 41, 42, 43, 54, 58, 60, 61, 63, 65, 75, 79, 85, 86, 87, 87, 91, 95, 100, 102, 103, 104, 106, 115, 115, 122, 122, 122, 123, 123, 123, 125, 131, 131, 132, 140, 142, 149, 149, 153, 153, 163, 173, 175, 175, 195, 196, 199, 199, 201, 216, 219, 221, 233, 235, 238, 255, 271], "ζ = 1/4*": [51, 53, 57, 62, 64, 65, 73, 76, 76, 79, 82, 86, 86, 90, 93, 98, 98, 100, 104, 104, 107, 108, 108, 108, 113, 117, 117, 119, 124, 126, 126, 128, 130, 131, 133, 136, 145, 149, 152, 155, 157, 157, 159, 169, 180, 185, 186, 188, 189, 191, 192, 192, 193, 198, 202, 225, 230, 239, 246, 249], "ζ = 1/2": [57, 57, 73, 73, 74, 74, 76, 76, 82, 82, 85, 85, 94, 94, 95, 95, 98, 98, 99, 99, 100, 100, 106, 106, 124, 124, 125, 125, 129, 129, 137, 137, 145, 145, 146, 146, 155, 155, 155, 155, 158, 158, 161, 161, 163, 163, 163, 163, 195, 195, 196, 196, 207, 207, 214, 214, 236, 236, 238, 238]}, "(0, 0, ζ)": {"ζ = 0": [0, 0, 0, 41, 42, 43, 54, 58, 60, 61, 63, 65, 70, 79, 85, 86, 87, 87, 91, 95, 100, 103, 104, 106, 107, 115, 120, 122, 122, 122, 123, 123, 123, 125, 129, 131, 132, 135, 140, 142, 149, 149, 153, 153, 163, 174, 175, 175, 195, 196, 199, 201, 201, 217, 219, 221, 233, 255, 271, 276], "ζ = 1/4*": [13, 14, 23, 34, 37, 50, 55, 57, 59, 62, 63, 65, 69, 72, 80, 84, 88, 90, 90, 97, 99, 105, 106, 107, 110, 115, 120, 121, 121, 121, 122, 123, 123, 126, 128, 130, 132, 136, 140, 141, 149, 149, 153, 153, 165, 172, 175, 175, 194, 194, 201, 201, 202, 212, 220, 221, 238, 252, 272, 276], "ζ = 1/2": [24, 24, 27, 27, 45, 45, 56, 56, 61, 61, 63, 63, 67, 67, 80, 80, 89, 89, 94, 94, 104, 104, 105, 105, 115, 115, 119, 119, 121, 121, 122, 122, 124, 124, 128, 128, 135, 135, 141, 141, 149, 149, 153, 153, 169, 169, 175, 175, 193, 193, 202, 202, 206, 206, 220, 220, 246, 246, 274, 274]}}, "density_of_states": {"bin_width_cm-1": 20, "percent_of_modes": [0, 1, 5, 12, 14, 14, 13, 13, 7, 9, 6, 4, 3, 0]}, "mean_frequency_cm-1": 133, "mean_frequency_by_element_cm-1": {"Sr": 99, "Zr": 149, "Se": 139}, "debye_temperature_of_the_mean_frequency_K": 255, "widest_gap_cm-1": 0, "zero_point_energy_meV_per_atom": 24.8, "vibrational_free_energy_meV_per_atom": {"50 K": 24, "100 K": 19, "200 K": -5, "298 K": -39, "600 K": -190, "1000 K": -450}, "vibrational_entropy_J_per_K_mol_atoms": {"50 K": 4.9, "100 K": 14.8, "200 K": 29.3, "298 K": 38.7, "600 K": 55.8, "1000 K": 68.5}, "isochoric_heat_capacity_J_per_K_mol_atoms": {"50 K": 9.8, "100 K": 18.3, "200 K": 22.9, "298 K": 24.0, "600 K": 24.7, "1000 K": 24.9}, "isochoric_specific_heat_at_298_K_J_per_g_K": 0.288, "mean_on_site_force_constant_N_per_m": {"Sr": 57, "Zr": 144, "Se": 101}, "rms_displacement_along_one_axis_at_298_K_Å": {"Sr": 0.112, "Zr": 0.094, "Se": 0.093}, "rms_displacement_along_one_axis_at_0_K_Å": {"Sr": 0.047, "Zr": 0.041, "Se": 0.043}, "rms_displacement_by_axis_at_298_K_Å": {"Sr": {"a": 0.132, "b": 0.091, "c": 0.11}, "Zr": {"a": 0.1, "b": 0.089, "c": 0.093}, "Se": {"a": 0.097, "b": 0.088, "c": 0.094}}}, "ground_state": {"method": "r²SCAN+rVV10", "program": "dft", "energy_above_hull_meV_per_atom": 0, "magnetic_order": "none"}, "notes_on_the_results": {"notes": ["The zone's boundary is listed only where a wave doubles the cell. The softest mode there has 56% of its kinetic energy on Se, 24% on Sr and 21% on Zr, and moves the atoms mostly along a.", "The spectrum has no gap wider than 6 cm⁻¹.", "The remaining notes are on the crystal's structure and ground state.", "In r²SCAN+rVV10, a gap as narrow as this crystal's is often half the real one, or less."]}, "run_times": {"this_property": ["r²SCAN+rVV10 single point, 83 runs: from 24 s (20 atoms, 128 k-points) to 2.3 min (40 atoms, 64 k-points) on 16 vCPUs (AMD EPYC), summing to 2.0 h.", "r²SCAN DFPT permittivity and Born charges with their ground state (20 atoms, 84 k-points, further k-points of its own for the field's response): 17 min on 4 vCPUs (Intel Xeon Platinum 8488C).", "phonopy, phonon spectrum and thermal properties from given force constants (20 atoms): 4 s on 4 vCPUs (AMD EPYC).", "phonopy, phonon density of states from given force constants (20 atoms): 2 s on 4 vCPUs (AMD EPYC).", "phonopy, phonon dispersion from given force constants (20 atoms): 2 s on 4 vCPUs (AMD EPYC).", "Together these used 33 vCPU-hours."]}}